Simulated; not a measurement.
{"material": "amorphous In₄₈Zn₂₆Zr₂₆ oxide", "nominal_atomic_percent": {"In": 19.2, "O": 60.0, "Zn": 10.4, "Zr": 10.4}, "how_its_cells_were_made": "The learned potential PET-MAD-S 1.6 cooled 6 melts of about 102 atoms (starting temperature 3500 to 4300 K) at 78 to 95 K/ps, with its pressure corrected to DFT's, to 45% of their starting temperature, and then to 300 K in a few ps. VASP, in r²SCAN+rVV10 without spin, then relaxed each glass's atoms and volume at 0 K. Springs kept the hot anions from pairing. So fast a quench leaves more disorder than a real glass has, and the composition may really crystallise or unmix.", "cell": "Number 1 of 6. One cell's values scatter about the glass's.", "atoms_in_the_cell": {"In": 20, "O": 63, "Zn": 11, "Zr": 11}, "structure": {"method": "A learned potential's quench, last relaxed in r²SCAN+rVV10 by our DFT code.", "cubic_cell_side_angstrom": 11.135, "positions_angstrom": {"In": [[1.87, 10.94, 2.86], [6.76, 9.63, 1.85], [8.03, 0.87, 5.29], [0.31, 8.15, 3.08], [8.08, 4.3, 11.04], [8.07, 0.85, 10.41], [9.44, 11.02, 2.53], [0.64, 7.88, 7.54], [5.57, 1.72, 1.42], [8.86, 9.42, 7.89], [2.71, 6.04, 9.81], [3.89, 8.5, 1.25], [3.4, 1.0, 9.75], [7.78, 8.63, 4.89], [9.38, 8.44, 10.91], [1.48, 9.49, 10.7], [2.18, 3.09, 0.9], [8.92, 6.16, 7.89], [6.65, 4.31, 5.28], [3.24, 4.27, 7.23]], "O": [[4.81, 9.88, 2.52], [1.87, 9.06, 1.68], [4.96, 3.28, 6.12], [9.52, 4.64, 1.48], [6.95, 6.22, 8.78], [9.49, 7.41, 4.01], [0.69, 0.6, 6.09], [3.2, 6.34, 5.5], [4.04, 6.88, 11.04], [10.68, 6.29, 6.78], [9.54, 4.57, 9.37], [7.23, 2.97, 1.63], [4.31, 5.85, 8.21], [7.98, 6.82, 0.29], [1.46, 0.23, 9.44], [1.76, 7.89, 9.37], [1.55, 5.06, 0.2], [0.88, 2.73, 10.41], [8.13, 4.48, 6.84], [7.8, 7.88, 6.89], [3.53, 9.93, 10.56], [9.79, 7.74, 9.01], [6.17, 0.1, 5.91], [8.76, 9.25, 1.6], [8.95, 10.19, 5.85], [7.61, 2.74, 9.76], [9.45, 1.31, 0.97], [7.97, 9.99, 9.67], [6.11, 5.04, 0.4], [7.47, 1.78, 7.22], [6.96, 7.76, 3.05], [7.72, 5.08, 3.32], [9.84, 1.25, 9.18], [5.53, 8.76, 5.27], [5.19, 0.3, 8.84], [2.14, 3.7, 5.46], [3.95, 2.2, 0.25], [3.91, 6.98, 2.78], [2.93, 9.95, 4.43], [5.91, 8.6, 0.28], [4.87, 4.34, 3.75], [2.62, 9.17, 7.12], [1.86, 1.58, 3.96], [6.51, 0.17, 0.47], [2.68, 3.72, 2.75], [10.72, 10.1, 11.01], [11.09, 10.19, 3.44], [5.35, 8.4, 8.76], [10.4, 4.07, 4.22], [6.1, 6.23, 5.53], [10.54, 2.67, 6.9], [0.74, 8.29, 5.24], [7.52, 2.67, 4.4], [10.46, 7.29, 1.37], [1.43, 0.97, 1.19], [10.88, 9.77, 7.62], [1.65, 5.02, 8.39], [3.85, 0.92, 5.78], [3.68, 2.41, 8.22], [0.96, 6.11, 3.28], [4.81, 1.31, 3.3], [7.53, 10.66, 3.59], [9.83, 1.53, 3.92]], "Zn": [[6.0, 4.57, 2.24], [10.92, 10.02, 5.51], [5.32, 7.21, 4.05], [2.71, 8.19, 5.39], [0.2, 5.56, 1.43], [3.53, 8.98, 8.76], [5.9, 9.97, 9.93], [2.38, 10.87, 6.21], [10.66, 5.92, 4.92], [0.31, 4.33, 9.54], [0.14, 0.56, 7.95]], "Zr": [[0.37, 2.51, 5.12], [11.12, 1.02, 10.87], [8.9, 3.26, 3.02], [5.35, 1.49, 7.21], [4.9, 10.58, 4.47], [8.56, 6.67, 2.31], [2.88, 5.55, 3.7], [5.75, 7.04, 7.32], [8.87, 2.98, 8.0], [6.04, 6.78, 10.51], [3.66, 2.6, 4.38]]}}, "density": {"method": "The volume that VASP's r²SCAN+rVV10 gave after the learned potential's quench.", "known_error": "It was 4% from the measured density (root mean square) in 45 oxide glasses and dense films.", "g_per_cm3": 6.05}, "thermal_conductivity": {"method": "Calculated by the harmonic theory of Allen and Feldman, in r²SCAN+rVV10 without spin, by our plane-wave PAW DFT code. That relaxed the cell's atoms again at its volume, to 0.003 eV/Å, and found its force constants by perturbation theory, at 500 eV and Γ. They were interpolated to 4×4×4 wavevectors, with the long-ranged forces of the Born charges. A mode's diffusivity sums its couplings to the others by the heat flux, and we gave that sum's delta function a Gaussian's standard deviation of 0.93 meV, which is four spacings of the lower half of the modes. The modes have Bose–Einstein statistics, and the structure is frozen at every temperature. Anharmonicity, the long free paths of sound waves, any electrons' heat and a film's interfaces are left out.", "known_error": "It usually reads low, and it failed its check on films. For about 55 bulk oxide glasses at room temperature, it gave a median 0.8 of the measured value, and 0.65 to 1.1 for eight in ten. About a quarter of those were measured as diffusivities, which we multiplied by our own heat capacities. For 19 oxide and nitride films the median was 0.8 too, but that range was 0.5 to 1.6, and it predicted the changes between one laboratory's films no better than assuming none. In–Zn and In–Ga–Zn oxides read 0.45 to 0.75, and no oxide of Hf or Zr could be checked. Other temperatures are nearly unchecked, and the cold values can be much lower still, as Si₃N₄'s was at 100 K.", "at_300_k_w_per_m_k": 0.829, "along_x_y_and_z_at_300_k_w_per_m_k": [0.801, 0.839, 0.848], "by_temperature_w_per_m_k": {"100 K": 0.462, "150 K": 0.611, "200 K": 0.712, "250 K": 0.782, "300 K": 0.829, "400 K": 0.887, "500 K": 0.918, "600 K": 0.936}}, "dielectric_response": {"method": "Perturbation theory in r²SCAN+rVV10 by our DFT code, on a shifted 2×2×2 mesh, with the ions' part from the harmonic modes at Γ. One soft mode can dominate that part in a cell.", "known_error": "These weren't themselves checked against measurements. In 356 oxide cells both constants were a median 2% above those of a method in VASP, whose static constant erred by about 25% against measured oxides. That one was 1.6 to 1.8 times too high for five of nine films with much La or Zr, and only 0.4 to 0.6 of the four highest measured constants, those of Nb₂O₅, SrTa₂O₆, LaLuO₃ and a bismuth borate.", "electronic_dielectric_constant": 4.33, "static_dielectric_constant": 20.9, "mean_born_charges_e": {"In": 3.28, "O": -2.28, "Zn": 2.14, "Zr": 4.95}}, "run_times": ["r²SCAN+rVV10 relaxation, perturbation theory with a field and Allen–Feldman sums in our DFT code (105 atoms): 771 s on 16 vCPUs (AMD EPYC)."]}